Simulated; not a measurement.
{"formula": "HfRhGa2", "space_group": "Cmcm", "property": "electric field gradients and quadrupole couplings", "method": {"name": "r²SCAN", "program": "dft", "known_error": "In our tests on 74 crystals, 83 quadrupole couplings of various elements lay typically 10% from the measured ones, and within 25% four times in five, though small ones can be far off."}, "notes": ["The gradients are for atoms at rest. Vzz is the tensor's principal value of largest size. A coupling is the size of eQVzz/h, for the isotope's tabulated quadrupole moment Q (Stone, IAEA, INDC(NDS)-0833, 2021).", "Spin–orbit coupling is left out, which can move the gradients at and beside Hf. In our tests it moved some heavy elements' by next to nothing, and Bi's in Bi₂Se₃ by over half."], "caution": "Some of these results are doubtful; see the notes after them.", "values": {"sites": {"Hf": {"Vzz_1e21_V_per_m2": -14.2, "asymmetry": 0.36, "isotope": "177Hf", "quadrupole_coupling_size_MHz": 1159, "highest_NQR_line_MHz": 245}, "Rh": {"Vzz_1e21_V_per_m2": 5.78, "asymmetry": 0.39}, "Ga": {"Vzz_1e21_V_per_m2": 4.27, "asymmetry": 0.16, "Vzz_axis": "along b (towards a neighbouring Ga)", "isotope": "69Ga", "quadrupole_coupling_size_MHz": 17.7, "highest_NQR_line_MHz": 8.87}}}, "structure": {"cell": {"a": 4.194, "b": 9.672, "c": 6.376}, "sites": [["Hf", "4c", 0, 0.0815, 0.25], ["Rh", "4c", 0, 0.7981, 0.25], ["Ga", "8f", 0, 0.3706, 0.0484]], "relaxed_in": "r²SCAN", "starting_structure": "a calculated one from the Alexandria database"}, "ground_state": {"method": "r²SCAN", "program": "dft", "energy_above_hull_meV_per_atom": 34, "magnetic_order": "none"}, "notes_on_the_results": {"notes": ["By Löwdin's projections, Ga's p orbital along the axis of Vzz holds 0.74 electrons, and the two across it 0.83 each on average. These counts move charge from anions to cations, so they compare only between sites with like neighbours, and to about 0.03 electron. In our tests an imbalance of under 0.2 electron followed the gradient poorly.", "At Hf and Rh, a coarser mesh of k-points may change the gradient by up to a quarter, or by 0.04 × 10²¹ V/m² where it is small.", "The remaining notes are on the crystal's structure and ground state.", "The crystal lies 34 meV per atom above another structure of this formula, one from Alexandria in space group I4mm."]}, "run_times": {"this_property": ["r²SCAN single point with electric field gradients, 2 runs (8 atoms): 14 s (1,350 k-points) and 28 s (3,240 k-points) on 16 vCPUs (AMD EPYC).", "r²SCAN single point (8 atoms, 750 k-points): 28 s on 4 vCPUs (AMD EPYC).", "Together these used 13 vCPU-minutes."]}}